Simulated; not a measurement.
{"title": "H* + H* → H₂(g), at neighbouring atoms of two dimers in one row (Si–H and Si–H) on H-covered Si(001)-2×1, with one Sb atom in the nearest like top site that isn't bonded to the site", "sort": "recombinative desorption", "process": "epitaxy on Si from the vapour, or its doping, pretreatment or contamination", "equation": "H* + H* → H₂(g)", "surface": "H-covered Si(001)-2×1, with one Sb atom in the nearest like top site that isn't bonded to the site: rows of dimers, eight to a cell. Each dangling bond bears H, except on Sb. The site is neighbouring atoms of two dimers in one row (Si and Si), which each bear H. In the equation, * marks a group on the surface.", "series": [{"series": "recombinative desorption, as a guest atom changes (reaction: H* + H* → H₂(g); crystal: Si; face: (001)-2×1; cover of the other sites: H; at neighbouring atoms of two dimers in one row (Si–H and Si–H))", "what_changes": "a guest atom", "here": "with one Sb atom in the nearest like top site that isn't bonded to the site"}, {"series": "recombinative desorption, as the site changes (reaction: H* + H* → H₂(g); crystal: Si; face: (001)-2×1; cover of the other sites: H; a guest atom: with one Sb atom in the nearest like top site that isn't bonded to the site)", "what_changes": "the site", "here": "at neighbouring atoms of two dimers in one row (Si–H and Si–H)"}, {"series": "recombinative desorption, as the cover of the other sites changes (reaction: H* + H* → H₂(g); crystal: Si; face: (001)-2×1; a guest atom: with one Sb atom in the nearest like top site that isn't bonded to the site; at neighbouring atoms of two dimers in one row (Si–H and Si–H))", "what_changes": "the cover of the other sites", "here": "H"}, {"series": "recombinative desorption, as the reaction changes (crystal: Si; face: (001)-2×1; cover of the other sites: H; site: neighbouring atoms of two dimers in one row; a guest atom: with one Sb atom in the nearest like top site that isn't bonded to the site)", "what_changes": "the reaction", "here": "H* + H* → H₂(g), at neighbouring atoms of two dimers in one row (Si–H and Si–H)"}], "method": {"slab": "The slab has 7 atomic layers, and was built at the bulk's r²SCAN+rVV10 lattice constants. Its lowest two layers are held, as is the underside's ending of H. The top's reconstruction and cover were chosen, and weren't tested against others. For this record DFT relaxed all but the 64 held atoms of the slab's 159 (Si₁₁₁SbH₄₇), in a periodic cell of 15.37 by 15.37 Å at 90° (2.36 nm²) that is 25 Å high.", "dft": "Plane-wave PAW DFT in our DFT code, with a cutoff of 510 eV (around which the plane waves fade out), the single k-point (0.25, 0.25), Gaussian smearing of 0.02 eV and a dipole correction. Each gas is one molecule in a box, at the same cutoff. Structures were converged on r²SCAN+rVV10's own forces, to 0.03 eV/Å unless a doubt says otherwise, by our optimiser, in which a learned potential only chooses the next point. Each energy is then a single point with a search for lower electronic states, magnetic ones included. The values in HSE06-D3(BJ), rev-vdW-DF2, RPBE and ωB97M-V are such single points on r²SCAN+rVV10's structures, and not those methods' own minima or saddles. RPBE has no dispersion term, so can put a state that dispersion binds, as it does a large adsorbed molecule, far too high.", "search": "Paths were searched with the potential PET-MAD (PET-MAD-S 1.6, learned from r²SCAN without spin), with D3(BJ) added. From 1 choice of reacting atoms it relaxed 95 poses with the bonds half made, tried to climb from 1 of them to saddles, and drove the bonds from 10 other starts, and found 11 paths, repeats included. One of the lowest paths was then tried in DFT. Each saddle has a negative curvature in DFT, and was followed down on both sides. A lower path, or another reaction altogether, may exist.", "zero_point_terms": "They are harmonic, from the vibrations of 11 atoms at and around the reacting bonds, with all the others held. Each is for r²SCAN+rVV10's own states, and needn't suit a method whose value is between others."}, "known_errors": ["This sort of step missed our check against measurements. Against 6 measured barriers to the desorption of H₂ from Si, Ge and diamond, and of HCl and HBr from Ge, with zero-point terms added and the lowest of our mechanisms for each, r²SCAN+rVV10 was off by 0.33 eV on average (15% of their mean size), and too high in 4. On the same structures the error was 0.34 eV (15%) in HSE06-D3(BJ), 0.43 eV (19%) in rev-vdW-DF2, 0.49 eV (21%) in RPBE. Of 8 differences over 0.3 eV between those cases, r²SCAN+rVV10 had the right sign in 8, and was off by 0.63 eV (39%) on average. Most of the references rest on desorption peaks with an assumed prefactor, and are uncertain by about 15%. The largest misses, on diamond, are each for one mechanism. ", "In 94 random steps of this kind, a second search with two to four times the tries found a path more than 0.1 eV lower, or one with no barrier, in 6, where barriers averaged 1.0 eV. Six slower ones hadn't ended, and neither search can find a mechanism that wasn't among its routes.", "On our structures, mostly of non-metals, VASP's single points repeated 133 of r²SCAN+rVV10's barriers to 0.008 eV on average (1% of their mean size), and 159 reaction energies to 0.012 eV (1%). A finer k-mesh moved such values by under 0.01 eV on average (under 1%), and by 0.17 eV at most.", "Energies are electronic ones, extrapolated to no smearing, with no zero-point, thermal or entropy terms and no spin–orbit coupling. They hold for this slab and coverage, and the slab's size wasn't varied for this case."], "reacting_bonds": {"site_and_mechanism": "the two groups join and leave", "bonds_to_form": ["H158–H159"], "bonds_to_break": ["Si11–H158", "Si15–H159"]}, "outcome": "One saddle was found on the path.", "values": [{"quantity": "barrier", "definition": "The energy of the saddle less that of the surface before the step.", "eV": {"r²SCAN+rVV10": 2.34, "HSE06-D3(BJ)": 2.31, "rev-vdW-DF2": 2.09, "RPBE": 2.13, "ωB97M-V": 2.84}, "agreement": "The slab's 4 methods with dispersion span 0.75 eV, or 32% of r²SCAN+rVV10's value.", "zero_point_term_to_add_eV": {"r²SCAN+rVV10": -0.1}}, {"quantity": "reverse barrier", "definition": "The energy of the saddle less that of the path's end.", "eV": {"r²SCAN+rVV10": 0.06, "HSE06-D3(BJ)": 0.06, "rev-vdW-DF2": -0.07, "RPBE": 0.01, "ωB97M-V": 0.17}, "agreement": "The slab's 4 methods with dispersion disagree on the sign, and span 0.24 eV.", "zero_point_term_to_add_eV": {"r²SCAN+rVV10": 0.01}}, {"quantity": "largest rise", "definition": "Each method's own largest rise from one state to a later one, between the reactants and the products, among the states that it calculated. In r²SCAN+rVV10 it's from the surface before the step to the saddle.", "eV": {"r²SCAN+rVV10": 2.34, "HSE06-D3(BJ)": 2.33, "rev-vdW-DF2": 2.24, "RPBE": 2.13, "ωB97M-V": 2.84}, "agreement": "The slab's 4 methods with dispersion span 0.60 eV, or 26% of r²SCAN+rVV10's value.", "zero_point_term_to_add_eV": {"r²SCAN+rVV10": -0.1}}, {"quantity": "reaction energy", "definition": "The energy of the products apart less that of the surface before the step. It's negative where the step releases energy. The surface after is the lowest of 2 relaxed forms.", "eV": {"r²SCAN+rVV10": 2.31, "HSE06-D3(BJ)": 2.33, "rev-vdW-DF2": 2.24, "RPBE": 2.09, "ωB97M-V": 2.72}, "agreement": "The slab's 4 methods with dispersion agree on the sign, and span 0.48 eV, or 21% of r²SCAN+rVV10's value. RPBE, without dispersion, has the same sign as r²SCAN+rVV10.", "zero_point_term_to_add_eV": {"r²SCAN+rVV10": -0.16}}, {"quantity": "reaction energy before anything leaves", "definition": "The energy of the path's end less that of the surface before the step.", "eV": {"r²SCAN+rVV10": 2.27, "HSE06-D3(BJ)": 2.25, "rev-vdW-DF2": 2.16, "RPBE": 2.12, "ωB97M-V": 2.67}, "agreement": "The slab's 4 methods with dispersion agree on the sign, and span 0.51 eV, or 22% of r²SCAN+rVV10's value. RPBE, without dispersion, has the same sign as r²SCAN+rVV10.", "zero_point_term_to_add_eV": {"r²SCAN+rVV10": -0.11}}, {"quantity": "desorption energy of what leaves", "definition": "The energy of the products apart less that of the path's end. It includes the surface's relaxation afterwards, and no barrier to it was searched for.", "eV": {"r²SCAN+rVV10": 0.04, "HSE06-D3(BJ)": 0.08, "rev-vdW-DF2": 0.09, "RPBE": -0.03, "ωB97M-V": 0.05}, "agreement": "The slab's 4 methods with dispersion agree on the sign, and span 0.05 eV.", "zero_point_term_to_add_eV": {"r²SCAN+rVV10": -0.05}}], "rate_constants": {"about": "log₁₀ of rates in s⁻¹ over one saddle at one site, by harmonic transition-state theory. Each takes its method's energies, and r²SCAN+rVV10's quantum vibrations of the atoms that the zero-point terms cover, with those under 50 cm⁻¹ raised to that. The spread is that of the methods with dispersion. It isn't the whole error, since tunnelling, other paths, anharmonic motion and the other atoms' entropy are left out. None is given where a barrier is too low for the theory, or from a molecule that the method binds by under 3kT. They haven't been checked against measurements, and aren't rates of growth or etching.", "tables": [{"of": "From the surface before the step over the saddle.", "rates": [{"celsius": 400, "log10_per_second": {"r²SCAN+rVV10": -3.1, "HSE06-D3(BJ)": -2.9, "rev-vdW-DF2": -1.3, "RPBE": -1.6, "ωB97M-V": -6.9}, "spread_in_decades": 5.6}, {"celsius": 600, "log10_per_second": {"r²SCAN+rVV10": 0.9, "HSE06-D3(BJ)": 1.0, "rev-vdW-DF2": 2.3, "RPBE": 2.0, "ωB97M-V": -2.0}, "spread_in_decades": 4.3}, {"celsius": 800, "log10_per_second": {"r²SCAN+rVV10": 3.4, "HSE06-D3(BJ)": 3.5, "rev-vdW-DF2": 4.5, "RPBE": 4.3, "ωB97M-V": 1.0}, "spread_in_decades": 3.5}, {"celsius": 1000, "log10_per_second": {"r²SCAN+rVV10": 5.1, "HSE06-D3(BJ)": 5.2, "rev-vdW-DF2": 6.1, "RPBE": 5.9, "ωB97M-V": 3.1}, "spread_in_decades": 3.0}]}]}, "states": {"about": "All of these are r²SCAN+rVV10's, unless a key names another method. An atom's number is its place in the cell, and a bonded neighbour is any atom within about 1.3 times the sum of the covalent radii, which at a saddle can be a mere contact. Energies count from the surface before the step, with any arriving gas far away. An imaginary wavenumber is from DFT's curvature along a direction that the optimiser's model gave, so its size is a lower limit. Stiff vibrations are the harmonic ones above 1300 cm⁻¹, of the atoms around the reacting bonds alone. Bader's charges are left out where their basins were doubtful, and on a slab with covalent bonds between like atoms, where their signs can mislead. Löwdin's are on another scale, and are too positive by the electrons that their orbitals miss, as their mean shows. Atoms' moments are Hirshfeld's. A slab's gap and edges are those of the whole thin slab at its k-points, surface states and underside included, so they aren't the material's own. Those points omit Γ, so they can overstate even the slab's gap, and serve only to compare states. Where a molecule has no bound empty level, its LUMO is a state of its box. The dipole is the whole cell's, and is positive where its positive end is on top.", "in_order": [{"state": "the surface before the step", "is": "a minimum", "energy_eV": 0.0, "lengths_Å": {"H158–H159": 3.84, "Si11–H158": 1.49, "Si15–H159": 1.49}, "stiff_vibrations_per_cm": [2153, 2155, 2159, 2163], "bonded_neighbours_Å": {"Si11": "H158 1.49, Si27 2.35, Si23 2.35, Si12 2.41", "Si15": "H159 1.49, Si31 2.35, Si27 2.35, Si16 2.41", "H158": "Si11 1.49", "H159": "Si15 1.49"}, "loewdin_charges_e": {"Si11": 0.15, "Si15": 0.15, "H158": -0.04, "H159": -0.04, "mean of all atoms": 0.04}, "gap_eV": {"r²SCAN+rVV10": 1.99, "HSE06-D3(BJ)": 2.44}, "band_edges_from_the_vacuum_eV": {"r²SCAN+rVV10": {"highest_filled": -5.39, "lowest_empty": -3.41}, "HSE06-D3(BJ)": {"highest_filled": -5.64, "lowest_empty": -3.2}}, "dipole_e_Å": 0.18}, {"state": "the path's start", "is": "a minimum", "energy_eV": 0.0, "lengths_Å": {"H158–H159": 3.82, "Si11–H158": 1.49, "Si15–H159": 1.49}}, {"state": "the saddle", "is": "a saddle", "energy_eV": 2.34, "lengths_Å": {"H158–H159": 0.8, "Si11–H158": 2.28, "Si15–H159": 2.27}, "angles_deg": {"Si11–H158–H159": 130, "Si15–H159–H158": 130}, "imaginary_wavenumber_per_cm": 338, "stiff_vibrations_per_cm": [2156, 2159, 3130], "bonded_neighbours_Å": {"Si11": "Si27 2.32, Si23 2.35, Si12 2.40", "Si15": "Si27 2.32, Si31 2.35, Si16 2.40", "H158": "H159 0.80", "H159": "H158 0.80"}, "loewdin_charges_e": {"Si11": 0.02, "Si15": 0.02, "H158": 0.02, "H159": 0.02, "mean of all atoms": 0.04}, "moments_muB": {"cell": 0.0, "Si15": 0.29, "Si11": -0.29}, "gap_eV": {"r²SCAN+rVV10": 1.24, "HSE06-D3(BJ)": 1.57}, "dipole_e_Å": 0.15}, {"state": "the path's end", "is": "a minimum", "energy_eV": 2.27, "lengths_Å": {"H158–H159": 0.75, "Si11–H158": 2.99, "Si15–H159": 2.92}, "stiff_vibrations_per_cm": [2157, 2160, 4278], "bonded_neighbours_Å": {"Si11": "Si27 2.33, Si23 2.33, Si12 2.40", "Si15": "Si27 2.33, Si31 2.33, Si16 2.40", "H158": "H159 0.75", "H159": "H158 0.75"}, "loewdin_charges_e": {"Si11": 0.02, "Si15": 0.02, "H158": 0.03, "H159": 0.03, "mean of all atoms": 0.04}, "moments_muB": {"cell": 0.0, "Si15": 0.52, "Si11": -0.52}, "gap_eV": {"r²SCAN+rVV10": 1.24, "HSE06-D3(BJ)": 1.55}, "dipole_e_Å": 0.16}, {"state": "the surface after the step", "is": "a minimum", "stiff_vibrations_per_cm": [2157, 2160], "bonded_neighbours_Å": {"Si11": "Si27 2.33, Si23 2.33, Si12 2.40", "Si15": "Si27 2.33, Si31 2.33, Si16 2.40"}, "loewdin_charges_e": {"Si11": 0.02, "Si15": 0.03, "mean of all atoms": 0.04}, "moments_muB": {"cell": 0.0, "Si15": 0.57, "Si11": -0.57}, "gap_eV": {"r²SCAN+rVV10": 1.23, "HSE06-D3(BJ)": 1.54}, "band_edges_from_the_vacuum_eV": {"r²SCAN+rVV10": {"highest_filled": -5.14, "lowest_empty": -3.92}, "HSE06-D3(BJ)": {"highest_filled": -5.31, "lowest_empty": -3.77}}, "dipole_e_Å": 0.16}, {"state": "the leaving gas", "is": "a molecule of H₂", "lengths_Å": {"H158–H159": 0.74}, "stiff_vibrations_per_cm": [4424], "bonded_neighbours_Å": {"H158": "H159 0.74", "H159": "H158 0.74"}, "loewdin_charges_e": {"H158": 0.04, "H159": 0.04, "mean of all atoms": 0.04}, "homo_lumo_gap_eV": {"r²SCAN+rVV10": 10.91, "HSE06-D3(BJ)": 11.48}}]}, "structures": {"about": "Positions in Å of the reacting groups and the atoms that hold them, with the vacuum along +z. The slab is periodic in its plane, so two bonded atoms may be printed a cell apart. The minima and saddles are r²SCAN+rVV10's.", "the path's start": "Si11 8.40 7.70 14.97; Si12 10.80 7.69 14.99; Si15 8.41 11.53 14.98; Si16 10.81 11.53 14.99; Si23 7.80 5.78 13.76; Si27 7.80 9.62 13.76; Si31 7.79 13.44 13.76; H158 7.85 7.70 16.37; H159 7.86 11.52 16.37", "the saddle": "Si11 8.41 7.75 14.92; Si12 10.81 7.70 14.98; Si15 8.42 11.48 14.94; Si16 10.82 11.52 14.98; Si23 7.79 5.79 13.78; Si27 7.77 9.62 13.71; Si31 7.79 13.43 13.78; H158 8.14 9.21 16.65; H159 8.14 10.02 16.65", "the path's end": "Si11 8.41 7.69 14.91; Si12 10.81 7.69 14.99; Si15 8.42 11.55 14.92; Si16 10.82 11.54 14.99; Si23 7.79 5.77 13.74; Si27 7.76 9.62 13.79; Si31 7.79 13.46 13.74; H158 8.22 9.26 17.45; H159 8.22 10.01 17.40"}, "run_times": ["relaxations with the learned potential PET-MAD and D3(BJ) (159 atoms): 47 s on 8 vCPUs (AMD EPYC).", "search for the step's paths with the learned potential PET-MAD and D3(BJ) (159 atoms): 606 s on 16 vCPUs (AMD EPYC).", "r²SCAN+rVV10 relaxation in our DFT code, with the learned potential PET-MAD choosing the steps, 4 runs (157 to 159 atoms): 70 to 389 s each on 16 vCPUs (AMD EPYC, Intel Xeon).", "r²SCAN+rVV10 single point in our DFT code, with a search for lower electronic states, 8 runs (157 to 159 atoms): 162 to 797 s each on 16 vCPUs (AMD EPYC, Intel Xeon).", "r²SCAN+rVV10 search for saddles and their ends in our DFT code, with the learned potential PET-MAD choosing the steps (159 atoms): 1,431 s on 16 vCPUs (AMD EPYC).", "r²SCAN+rVV10 relaxation of a molecule in our DFT code, with the learned potential PET-MAD choosing the steps (2 atoms): 16 s on 8 vCPUs (Intel Xeon).", "r²SCAN+rVV10 single point of a molecule in our DFT code, with a search for lower electronic states (2 atoms): 20 s on 8 vCPUs (Intel Xeon).", "rev-vdW-DF2 single point of a molecule in our DFT code, with a search for lower electronic states (2 atoms): 8 s on 8 vCPUs (Intel Xeon).", "RPBE single point of a molecule in our DFT code, with a search for lower electronic states (2 atoms): 5 s on 8 vCPUs (Intel Xeon).", "HSE06-D3(BJ) single point of a molecule in our DFT code, with a search for lower electronic states (2 atoms): 9 s on 8 vCPUs (Intel Xeon).", "ωB97M-V single point of a molecule in our DFT code, with a search for lower electronic states (2 atoms): 33 s on 8 vCPUs (Intel Xeon).", "rev-vdW-DF2 single point in our DFT code, with a search for lower electronic states (159 atoms): 81 s on 16 vCPUs (AMD EPYC).", "RPBE single point in our DFT code, with a search for lower electronic states (159 atoms): 70 s on 16 vCPUs (AMD EPYC).", "HSE06-D3(BJ) single point in our DFT code, with a search for lower electronic states (159 atoms): 23 s on one H200.", "ωB97M-V single point in our DFT code, with a search for lower electronic states (159 atoms): 65 s on one H200.", "rev-vdW-DF2 single points on 3 structures in our DFT code, with a search for lower electronic states (159 atoms): 477 s on 16 vCPUs (AMD EPYC).", "RPBE single points on 3 structures in our DFT code, with a search for lower electronic states (159 atoms): 522 s on 16 vCPUs (AMD EPYC).", "HSE06-D3(BJ) single points on 3 structures in our DFT code, with a search for lower electronic states (159 atoms): 79 s on one H200.", "ωB97M-V single points on 3 structures in our DFT code, with a search for lower electronic states (159 atoms): 361 s on one H200.", "r²SCAN+rVV10 force constants by finite differences in our DFT code, 4 runs (157 to 159 atoms): 602 to 3,983 s each on 16 vCPUs (AMD EPYC).", "r²SCAN+rVV10 force constants by finite differences in our DFT code (2 atoms): 25 s on 8 vCPUs (Intel Xeon)."]}